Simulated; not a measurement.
{"property": "formation energy and charge levels of a defect in a 2D semiconductor or insulator", "host": "monolayer PtSe₂ (1T)", "formula": "PtSe2", "defect": "P on a site of Se beside a vacancy on a site of Se in the same plane of atoms", "symbol": "P_Se–v_Se", "series": ["Atoms on a site of Se, beside a vacancy on a site of Se in the same plane of atoms, in monolayer PtSe₂, with what is put in changing", "Monolayers with P on the site of an anion beside a vacancy on the site of an anion in the same plane of atoms, with the host changing"], "method": "Plane-wave PAW DFT in our DFT code, on a free-standing monolayer that repeats only in its plane, with no symmetry and no vibrations. r²SCAN+rVV10 made 67 rough relaxations in a cell of 36 sites at one k-point, from different sites, remade bonds, random moves and net spins, and from the lowest neutral shapes among 120 relaxations in a learned potential. The search had no starts from the learned potential PET-MAD. In 3,051 other cases its starts gave a neutral form over 0.1 eV (4% of a typical gap) below the other first starts' in 1.0%, and such a form of another defect in 2.4%. That test covered only neutral states. r²SCAN+rVV10 relaxed the lowest few at each charge in the main cell of 75 sites at Γ, and HSE06, which has no dispersion here, relaxed the lowest few of those, and each charge's shape at the next. r²SCAN+rVV10 also tried HSE06's lowest. rev-vdW-DF2 relaxed only r²SCAN+rVV10's lowest, or failing that HSE06's. Each of these three functionals has its own lattice, which is held. Forces were brought under 0.025 eV/Å. The charges from −2 to +2 were tried. The screened hybrid is a single point on HSE06's structure. It is r²SCAN with a share of exact exchange that follows the sheet's calculated screening, from 6% at short range to 100% at long range. Spin–orbit coupling is only in the values that name it, which are single points with any moment along the normal. Each listed charge's lowest state in the main cell was tested by our DFT code's search for lower electronic states. A charged cell is corrected to a lone defect by our own form of the dielectric-slab correction (after Komsa and others, Phys. Rev. X 4, 031044), with r²SCAN+rVV10's static polarisabilities and the far atoms' potentials.", "lab_check_and_known_error": "This kind missed its lab check for levels, sites and ionisation energies, and passed it for the type of doping. The levels were measured by tunnelling in Mo and W dichalcogenides on substrates, while these sheets are free, and are themselves uncertain by 0.1 to 0.35 eV. With spin–orbit shifts added, HSE06's one-electron levels missed 21 measured depths by 0.30 eV on average (14% of the gap, against a mark of 10%), mostly by being shallower, and ordered 87% of clearly different pairs rightly. Its charge transition levels missed 12 by 0.29 eV (15%), the screened hybrid's by 0.27 (14%), and both ordered only 55% rightly. HSE06 had the measured type of doping in 24 of 26 cases, and the site, shape or spin in 10 of 14, some of them measured on thicker crystals, and two hosts' ionisation energies missed by 3% on average. Before doubtful measurements were set aside those were 25 of 29, 10 of 15 and, for three hosts, 6%. No formation energy was checked against a measurement. In r²SCAN+rVV10, and mostly in Mo and W dichalcogenides, a cell about twice as large moved formation energies and levels by 0.02 eV on average (under 1% of the mean energy or gap), though a shallow carrier's can move by 0.2. In that functional VASP repeated 49 formation energies to 0.02 eV on average (0.7% of their mean size), and 99 levels to under 0.01 eV (0.3% of the gap). In 59 cases from across this kind, a search with three times the starts found an HSE06 state that was over 0.1 eV lower (4% of a typical gap) at 10 of 195 charges, by up to 0.85 eV, though at none in a Mo or W dichalcogenide.", "definitions": "A defect counts as named while its guests stay near their sites and no other atom leaves its own by most of a bond. Other defects of the same atoms, such as swaps, weren't searched in full. Charge transition levels are thermodynamic, between the lowest shapes and spins found at each charge, and include the weakly screened energy of charging a sheet in vacuum. Of the band gaps, only the screened hybrid's and G₀W₀'s have that energy too, so a level just beyond another method's edge (a negative depth) can be inside a free sheet's gap. The screened hybrid's depths can be a few tenths of an eV too large, as its gap is mostly wider than G₀W₀'s and lacks spin–orbit coupling. A substrate or a dielectric would narrow the gap, and make donors and acceptors shallower. A carrier spreads over the cell if its mean weight on the outer half of the atoms is over 60% of that on all. A charge that is only such a carrier isn't counted, and a method that doesn't hold a charge has no value for its levels. A defect that is positive at mid-gap acts as a donor, and one that is negative as an acceptor, while a neutral one may still be a deep trap. There two charges are given where a level lies within 0.1 eV, and a neutral defect's spread carrier counts as given up. The screening length is 2π times the in-plane polarisability. One-electron levels are Kohn–Sham eigenvalues above that method's valence band, aligned by the far atoms with no charge correction. They're among the ten bands on either side of the last filled one, less those that spread over the cell. Without spin or spin–orbit coupling each holds two electrons. HSE06's solid reservoirs have r²SCAN+rVV10's cells, which are scaled to its own minimum unless they hold layers, chains or molecules. In a limit that is rich in one of the host's elements, the monolayer sets the other's, and no further compound is considered. A method in which the monolayer is unstable against its elements has no such limits. Heights count from the bent sheet, and nearest atoms are in Å from the defect's middle, with z along the normal. Moments are Hirshfeld's. A small v is a vacancy.", "notes": ["HSE06 suits metals poorly, so its formation energies that rest on metallic Pt are less sure, though the levels don't rest on that. In HSE06, r²SCAN+rVV10 and rev-vdW-DF2 that metal has a cohesion of about 4.9, 6.1 and 5.9 eV an atom.", "P_Se–v_Se(-1) has opposed moments in HSE06, which favours them, so it may be a broken-symmetry stand-in for the true spin state. Its largest moment is 0.1 μB there, and 0.0 in r²SCAN+rVV10.", "In HSE06 the level to the charge +2 lies well inside the valence band, and isn't listed."], "host_values": {"lattice_constants_Å": {"HSE06": [3.692], "r²SCAN+rVV10": [3.684], "rev-vdW-DF2": [3.719]}, "bonds_in_HSE06_Å": {"Pt–Se": [2.5]}, "band_gap_eV": {"HSE06": 1.98, "screened hybrid": 2.47, "r²SCAN+rVV10": 1.57, "rev-vdW-DF2": 1.3, "r²SCAN+rVV10 with spin–orbit coupling": 1.4, "G₀W₀ from r²SCAN, on HSE06's structure": 2.35}, "valence_band_from_the_vacuum_eV": {"HSE06": -6.13, "screened hybrid": -6.44, "r²SCAN+rVV10": -5.95, "rev-vdW-DF2": -5.86, "r²SCAN+rVV10 with spin–orbit coupling": -5.75}, "static_screening_length_in_r²SCAN+rVV10_Å": 45.9, "formation_energy_eV_per_formula_unit": {"HSE06": -1.55, "r²SCAN+rVV10": -1.06, "rev-vdW-DF2": -0.88}}, "formation_energy_when_neutral_eV": {"caution": "Some of these results are doubtful; see the notes after them.", "from black P and solid Se (P3_121)": {"HSE06": 2.99, "r²SCAN+rVV10": 2.95, "rev-vdW-DF2": 2.62}, "on the two limits": "They are lower bounds, since a guest's own compounds with the host's elements may form first, which can raise them by several eV.", "Pt-rich, with P from black P": {"HSE06": 1.44, "r²SCAN+rVV10": 1.89, "rev-vdW-DF2": 1.74}, "Se-rich, with P from black P": {"HSE06": 2.99, "r²SCAN+rVV10": 2.95, "rev-vdW-DF2": 2.62}, "notes_on_the_results": {"caution": ["The defect overlaps its images, so this value depends on the cell's size. In r²SCAN+rVV10 it moves by +0.16 eV from Γ to the zone's boundary."]}}, "energy_to_part_it_into_its_two_neutral_defects_eV": {"HSE06": 0.07, "r²SCAN+rVV10": 0.03, "rev-vdW-DF2": 0.04}, "charge_with_the_Fermi_level_at_mid_gap": {"HSE06": "0", "screened hybrid": "0", "r²SCAN+rVV10": "0", "rev-vdW-DF2": "0"}, "charges_stable_within_the_gap": {"HSE06": [1, 0, -1], "screened hybrid": [1, 0, -1]}, "charge_transition_levels": [{"transition": "(+1/0)", "from_the_vacuum_eV": {"HSE06": -5.72, "screened hybrid": -5.75, "r²SCAN+rVV10": -5.73, "rev-vdW-DF2": -5.67, "r²SCAN+rVV10 with spin–orbit coupling": -5.71}, "above_the_valence_band_eV": {"HSE06": 0.41, "screened hybrid": 0.69, "r²SCAN+rVV10": 0.22, "rev-vdW-DF2": 0.2, "r²SCAN+rVV10 with spin–orbit coupling": 0.04}, "below_the_conduction_band_eV": {"HSE06": 1.57, "screened hybrid": 1.78, "r²SCAN+rVV10": 1.35, "rev-vdW-DF2": 1.11, "r²SCAN+rVV10 with spin–orbit coupling": 1.35}}, {"transition": "(0/-1)", "from_the_vacuum_eV": {"HSE06": -4.82, "screened hybrid": -4.84, "r²SCAN+rVV10": -4.82, "rev-vdW-DF2": -4.86, "r²SCAN+rVV10 with spin–orbit coupling": -4.81}, "above_the_valence_band_eV": {"HSE06": 1.31, "screened hybrid": 1.61, "r²SCAN+rVV10": 1.13, "rev-vdW-DF2": 1.0, "r²SCAN+rVV10 with spin–orbit coupling": 0.94}, "below_the_conduction_band_eV": {"HSE06": 0.67, "screened hybrid": 0.87, "r²SCAN+rVV10": 0.45, "rev-vdW-DF2": 0.31, "r²SCAN+rVV10 with spin–orbit coupling": 0.45}}, {"transition": "(-1/-2)", "from_the_vacuum_eV": {"HSE06": -3.8, "screened hybrid": -3.81, "r²SCAN+rVV10": -3.72, "rev-vdW-DF2": -3.72, "r²SCAN+rVV10 with spin–orbit coupling": -3.7}, "above_the_valence_band_eV": {"HSE06": 2.33, "screened hybrid": 2.63, "r²SCAN+rVV10": 2.23, "rev-vdW-DF2": 2.14, "r²SCAN+rVV10 with spin–orbit coupling": 2.05}, "below_the_conduction_band_eV": {"HSE06": -0.35, "screened hybrid": -0.16, "r²SCAN+rVV10": -0.66, "rev-vdW-DF2": -0.84, "r²SCAN+rVV10 with spin–orbit coupling": -0.65}}], "agreement_of_the_methods": "HSE06, r²SCAN+rVV10 and rev-vdW-DF2 agree on the sign of the formation energy from the elements, and span 0.37 eV, or 12% of the largest. HSE06, screened hybrid, r²SCAN+rVV10 and rev-vdW-DF2 agree on its charge at mid-gap. From the vacuum, the 4 functionals' (+1/0) levels span 0.08 eV, or 4% of HSE06's gap. From the vacuum, the 4 functionals' (0/-1) levels span 0.04 eV, or 2% of HSE06's gap. From the vacuum, the 4 functionals' (-1/-2) levels span 0.09 eV, or 5% of HSE06's gap.", "states": [{"charge": 1, "method": "HSE06", "net_spin_μB": 0, "structure": "One P lies 0.52 Å inwards and 0.09 Å sideways from a site of Se, with 3 Pt at 2.27, 2.29 and 2.33 Å. A site of Se is empty, and around it Pt–Pt is 3.61, 3.64 and 3.67 Å, against 3.69 Å in the perfect sheet. The two sites are 3.69 Å apart, in one plane of atoms.", "Bader_charges_e": ["P +0.38"], "one_electron_levels_in_the_gap_eV": {"HSE06": ["0.24: filled, 60% on Se, 31% on Pt, 8% on P", "1.04: empty, 48% on Se, 32% on Pt, 19% on P", "1.58 (×2): empty, 55% on Se, 42% on Pt"], "r²SCAN+rVV10 with spin–orbit coupling": ["0.02 (×2): filled", "0.54 (×2): empty", "0.91 (×2): empty", "1.06 (×2): empty"]}, "charge_correction_eV": 0.73, "nearest_atoms": ["P 0.89 -1.57 0.72", "Pt -0.93 -0.49 -0.11", "Pt 2.78 -0.57 -0.12", "Pt 0.96 -3.77 -0.05", "Pt 0.93 2.63 -0.11", "Pt -2.74 2.63 -0.09", "Se -0.89 -2.70 -1.35", "Se 0.92 0.55 -1.41", "Se 2.82 -2.73 -1.39", "Se -0.91 3.70 -1.37", "Se -2.80 0.57 -1.40", "Se -2.72 -1.55 1.23", "Se 0.92 4.70 1.28", "Se 2.73 1.54 1.22", "Se -2.70 4.71 1.29", "Se -4.54 1.57 1.26", "Se 4.61 -1.61 1.23", "Se -0.88 -4.81 1.29", "Se 2.79 -4.82 1.27"], "next_states_found": [{"higher_by_eV": {"HSE06": 0.23}, "net_spin_μB": 2, "structure": "One P lies 0.40 Å inwards and 0.05 Å sideways from a site of Se, with 3 Pt at 2.32 (×2) and 2.34 Å. A site of Se is empty, and around it Pt–Pt is 3.66 (×2) and 3.68 Å, against 3.69 Å in the perfect sheet. The two sites are 3.70 Å apart, in one plane of atoms."}]}, {"charge": 0, "method": "HSE06", "net_spin_μB": 1, "structure": "One P lies 0.37 Å inwards and 0.08 Å sideways from a site of Se, with 3 Pt at 2.33 (×2) and 2.37 Å. A site of Se is empty, and around it Pt–Pt is 3.61 and 3.63 (×2) Å, against 3.69 Å in the perfect sheet. The two sites are 3.68 Å apart, in one plane of atoms.", "largest_moments_μB": ["P 0.35", "Pt 0.13", "Se 0.13", "Se -0.08", "Se 0.08"], "Bader_charges_e": ["P +0.29"], "one_electron_levels_in_the_gap_eV": {"HSE06": ["0.13: up, filled, 59% on Se, 23% on Pt, 17% on P", "0.57: up, filled, 59% on Se, 32% on Pt, 9% on P", "1.52: up, empty, 56% on Se, 44% on Pt", "1.72: up, empty, 54% on Se, 44% on Pt", "0.37: down, filled, 58% on Se, 34% on Pt, 8% on P", "1.26: down, empty, 46% on Se, 33% on Pt, 21% on P", "1.67: down, empty, 54% on Se, 41% on Pt, 5% on P", "1.80: down, empty, 55% on Se, 43% on Pt"], "r²SCAN+rVV10 with spin–orbit coupling": ["0.03: filled", "0.14: filled", "0.33: filled", "0.74: empty", "1.01: empty", "1.06: empty", "1.15: empty", "1.20: empty"]}, "nearest_atoms": ["P 0.90 -1.56 0.86", "Pt -0.91 -0.51 -0.14", "Pt 2.76 -0.57 -0.13", "Pt 0.94 -3.75 -0.06", "Pt 0.90 2.61 -0.13", "Pt -2.73 2.63 -0.10", "Se -0.90 -2.70 -1.35", "Se 0.92 0.53 -1.43", "Se 2.79 -2.72 -1.39", "Se -0.92 3.70 -1.38", "Se -2.81 0.56 -1.41", "Se 2.70 1.54 1.21", "Se -2.70 -1.55 1.23", "Se 0.90 4.70 1.25", "Se -2.70 4.71 1.28", "Se -4.53 1.56 1.26", "Se 4.59 -1.62 1.22", "Se -0.89 -4.80 1.28", "Se 2.78 -4.80 1.26"]}, {"charge": -1, "method": "HSE06", "net_spin_μB": 0, "structure": "One P lies 0.21 Å inwards and 0.08 Å sideways from a site of Se, with 3 Pt at 2.37 (×2) and 2.42 Å. A site of Se is empty, and around it Pt–Pt is 3.59 (×2) and 3.66 Å, against 3.69 Å in the perfect sheet. The two sites are 3.69 Å apart, in one plane of atoms.", "largest_moments_μB": ["Pt -0.12", "Se -0.11", "Pt 0.11", "Se 0.10"], "Bader_charges_e": ["P +0.21"], "one_electron_levels_in_the_gap_eV": {"HSE06": ["0.13: up, filled, 72% on Se, 20% on Pt, 8% on P", "0.30: up, filled, 55% on Se, 26% on Pt, 18% on P", "0.76: up, filled, 55% on Se, 31% on Pt, 14% on P", "1.65: up, empty, 55% on Se, 44% on Pt", "1.86: up, empty, 55% on Se, 44% on Pt", "0.13: down, filled, 72% on Se, 20% on Pt, 8% on P", "0.30: down, filled, 55% on Se, 28% on Pt, 17% on P", "0.73: down, filled, 55% on Se, 31% on Pt, 14% on P", "1.68: down, empty, 55% on Se, 43% on Pt", "1.84: down, empty, 54% on Se, 44% on Pt"], "r²SCAN+rVV10 with spin–orbit coupling": ["0.10 (×2): filled", "0.20 (×2): filled", "0.52 (×2): filled", "1.13 (×2): empty", "1.29 (×2): empty"]}, "charge_correction_eV": 0.75, "nearest_atoms": ["P 0.90 -1.56 1.00", "Pt -0.88 -0.53 -0.17", "Pt 2.74 -0.58 -0.14", "Pt 0.93 -3.73 -0.08", "Pt 0.88 2.60 -0.15", "Pt -2.72 2.62 -0.11", "Se -0.89 -2.68 -1.34", "Se 0.92 0.51 -1.45", "Se 2.77 -2.72 -1.39", "Se -0.93 3.69 -1.40", "Se -2.82 0.55 -1.43", "Se 2.69 1.52 1.19", "Se -2.69 -1.56 1.23", "Se 0.90 4.69 1.22", "Se -4.51 1.56 1.26", "Se -2.70 4.71 1.26", "Se 4.58 -1.62 1.21", "Se -0.88 -4.79 1.27", "Se 2.77 -4.79 1.24"], "next_states_found": [{"higher_by_eV": {"HSE06": 0.15}, "net_spin_μB": 2, "structure": "One P lies 0.31 Å inwards and 0.06 Å sideways from a site of Se, with 3 Pt at 2.33 (×2) and 2.40 Å. A site of Se is empty, and around it Pt–Pt is 3.67, 3.70 and 3.73 Å, against 3.69 Å in the perfect sheet. The two sites are 3.70 Å apart, in one plane of atoms."}]}, {"charge": -2, "method": "HSE06", "net_spin_μB": 1, "structure": "One P lies 0.20 Å inwards and 0.07 Å sideways from a site of Se, with 3 Pt at 2.35, 2.38 and 2.41 Å. A site of Se is empty, and around it Pt–Pt is 3.62, 3.67 and 3.70 Å, against 3.69 Å in the perfect sheet. The two sites are 3.69 Å apart, in one plane of atoms.", "largest_moments_μB": ["Pt 0.35", "Se 0.33", "Pt 0.31", "Se 0.30", "Pt -0.22", "Se -0.18"], "Bader_charges_e": ["P +0.20"], "one_electron_levels_in_the_gap_eV": {"HSE06": ["0.08: up, filled, 69% on Se, 24% on Pt, 7% on P", "0.17: up, filled, 70% on Se, 21% on Pt, 9% on P", "0.29: up, filled, 64% on Se, 28% on Pt, 9% on P", "0.62: up, filled, 50% on Se, 25% on Pt, 24% on P", "0.88: up, filled, 60% on Se, 39% on Pt", "1.94: up, empty, 54% on Se, 44% on Pt", "0.11: down, filled, 71% on Se, 21% on Pt, 8% on P", "0.18: down, filled, 69% on Se, 22% on Pt, 9% on P", "0.40: down, filled, 52% on Se, 28% on Pt, 20% on P", "0.93: down, filled, 54% on Se, 33% on Pt, 13% on P", "1.83: down, empty, 55% on Se, 45% on Pt"], "r²SCAN+rVV10 with spin–orbit coupling": ["0.16 (×2): filled", "0.24: filled", "0.29: filled", "0.51: filled", "0.67: filled", "0.89: filled", "1.27: empty", "1.31: empty"]}, "charge_correction_eV": 3.0, "nearest_atoms": ["P 0.91 -1.57 1.02", "Pt -0.87 -0.56 -0.14", "Pt 2.75 -0.58 -0.12", "Pt 0.92 -3.72 -0.08", "Pt 0.91 2.59 -0.12", "Pt -2.76 2.62 -0.09", "Se 0.92 0.50 -1.40", "Se -0.91 -2.73 -1.37", "Se 2.77 -2.71 -1.39", "Se -0.93 3.66 -1.35", "Se -2.81 0.54 -1.38", "Se 2.73 1.54 1.19", "Se -2.70 -1.57 1.24", "Se 0.91 4.69 1.22", "Se -2.74 4.72 1.24", "Se -0.89 -4.78 1.28", "Se 2.77 -4.78 1.25", "Se -4.56 1.58 1.25", "Se 4.59 -1.63 1.22"], "next_states_found": [{"higher_by_eV": {"HSE06": 0.21}, "net_spin_μB": 3, "structure": "One P lies 0.24 Å inwards from a site of Se, with 3 Pt at 2.32, 2.38 and 2.40 Å. A site of Se is empty, and around it Pt–Pt is 3.70, 3.72 and 3.77 Å, against 3.69 Å in the perfect sheet. The two sites are 3.69 Å apart, in one plane of atoms."}]}], "run_times": ["r²SCAN+rVV10 single point in our DFT code (36 atoms): 16 s on 4 vCPUs (AMD EPYC).", "r²SCAN+rVV10 rough relaxations of the search, up to eight in turn, in our DFT code, 18 runs (35 atoms): 46 to 1,431 s each on 4 vCPUs (AMD EPYC 9755).", "relaxations with a learned potential, and not DFT (35 atoms): 6 s on one shared H100.", "r²SCAN+rVV10 single point in our DFT code, 7 runs (74 to 75 atoms): 33 to 189 s each on 16 vCPUs (AMD EPYC, AMD EPYC 9755).", "r²SCAN+rVV10 relaxation in our DFT code, 9 runs (74 atoms): 102 to 297 s each on 16 vCPUs (AMD EPYC 9755).", "HSE06 single point in our DFT code (75 atoms): 15 s on one H200.", "HSE06 relaxation in our DFT code, 10 runs (74 atoms): 11 to 29 s each on one H100.", "HSE06 search for a lower electronic state in our DFT code, 5 runs (74 atoms): 25 to 110 s each on one H100.", "r²SCAN+rVV10 search for a lower electronic state in our DFT code, 5 runs (74 atoms): 432 to 678 s each on 16 vCPUs (AMD EPYC 9755, Intel Xeon 6975P-C).", "screened hybrid single point in our DFT code (75 atoms): 23 s on one H200.", "screened hybrid single point with a search for a lower electronic state in our DFT code, 5 runs (74 atoms): 42 to 136 s each on one H100.", "rev-vdW-DF2 single point in our DFT code (75 atoms): 21 s on 16 vCPUs (AMD EPYC).", "rev-vdW-DF2 relaxation with a search for a lower electronic state in our DFT code, 5 runs (74 atoms): 78 to 216 s each on 16 vCPUs (AMD EPYC 9755).", "r²SCAN+rVV10 spin–orbit single point in our DFT code (75 atoms): 12 s on one H100.", "r²SCAN+rVV10 spin–orbit single point with a search for a lower electronic state in our DFT code, 5 runs (74 atoms): 20 to 36 s each on one H100."]}